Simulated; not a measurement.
{"formula": "Ta4C3N", "space_group": "Pm-3m", "property": "barrier to an atom's migration", "of": {"atom": "N", "mechanism": "vacancy", "path": "the easiest"}, "method": {"name": "a search for hops in the learned potential PET-MAD, which gave no path to be calculated in r²SCAN", "program": "UPET 0.3.1 and ASE 3.30", "known_error": "Nonmetals' vacancies in metals weren't tested against measurements, but plain r²SCAN missed 15 measured barriers of other vacancies by 0.12 eV on average."}, "notes": ["Every barrier, place, length and energy here, but the perfect crystal's, comes from structures that the learned potential relaxed and DFT didn't.", "Within one search, any second potential only recalculates the energies, with no atom moved, and its figures aren't given here.", "The values leave out spin–orbit coupling."], "caution": "Some of these results are doubtful; see the notes after them.", "values": {"barrier_eV": null}, "structure": {"cell": {"a": 4.445}, "sites": [["Ta", "1a", 0, 0, 0], ["Ta", "3c", 0, 0.5, 0.5], ["C", "3d", 0.5, 0, 0], ["N", "1b", 0.5, 0.5, 0.5]], "relaxed_in": "r²SCAN", "starting_structure": "an ordered model of a disordered alloy, made by putting other elements into a structure from the Materials Project or the Crystallography Open Database and relaxing it with the learned potential PET-OMat"}, "ground_state": {"method": "r²SCAN", "program": "dft", "energy_above_hull_meV_per_atom": 81, "magnetic_order": "none"}, "notes_on_the_results": {"notes": ["No barrier is given, since the search in the learned potential found no path through the crystal among the hops of up to 6.4 Å that it screened. It dropped 2 of those, for lying over about 5 eV halfway or for sliding to another resting place. Longer hops weren't tried.", "The search ran in the learned potential PET-MAD, in a supercell of 64 atoms that repeats every 8.9 Å, with the crystal's lattice held.", "In PET-MAD the perfect supercell is slightly unstable: relaxed from small random shifts, its atoms end up to 0.08 Å from their sites, and its energy falls by 3.9 meV per atom, or 0.25 eV in all. The hops are those of the distorted supercell, with one of each kind standing for the rest."]}, "run_times": {"this_property": ["The learned potential PET-MAD, relaxations and nudged elastic bands for a vacancy's hops (63 atoms, minima and saddles relaxed again with 255 atoms): 74 s on 16 vCPUs (AMD EPYC)."]}}